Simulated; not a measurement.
{"formula": "FeTiSbO6", "space_group": "P-31c", "property": "band gap", "method": {"name": "HSE06, without phonons or spin–orbit coupling, but for the values that name the coupling", "program": "dft", "known_error": "In our tests on 44 magnetic insulators of 3d metals, HSE06 missed the measured gap, mostly an edge of absorption, by 0.7 eV on average, and was usually too wide."}, "notes": ["HSE06's band edges were sought on its k-mesh, at points where the ground state's bands lie at or near their edges, and where its own levels pointed to a narrower gap. So a place that symmetry doesn't fix is usually taken from those bands, and is only rough.", "Excitations within a partly filled d shell can absorb light far below this gap.", "That is with the moments along c, and is only an estimate, since a magnet's band edges may be other states in the two methods.", "Coordinates of k are in the reciprocal axes of the conventional cell.", "The remaining notes are on the crystal's structure and ground state.", "r²SCAN+U can choose the wrong magnetic order, or give one to a crystal that really has none."], "structure": {"cell": {"a": 5.069, "c": 8.771}, "sites": [["Fe", "2b", 0, 0, 0], ["Ti", "2c", "1/3", "2/3", 0.25], ["Sb", "2d", "2/3", "1/3", 0.25], ["O", "12i", 0.003, 0.3426, 0.1297]], "relaxed_in": "r²SCAN+U (U = 2.5 eV on Fe and 1.4 eV on Ti)", "starting_structure": "a calculated one from the Alexandria database"}, "values": {"band_gap_eV": 3.37, "gap_type": "indirect", "valence_top_at": "near k = (0.13, 0, 0)", "conduction_bottom_at": "M", "least_direct_gap_eV": 3.4, "least_direct_gap_at": "L", "band_gap_with_spin_orbit_eV": 3.37, "sizes_of_the_largest_moments_within_atomic_spheres_μB": {"Fe": 4.14}}, "ground_state": {"method": "r²SCAN+U", "program": "dft", "energy_above_hull_meV_per_atom": 109, "band_gap_eV": 2.39, "band_gap_with_spin_orbit_eV": 2.38, "magnetic_order": "antiferromagnetic"}, "notes_on_the_results": {"notes": ["Spin–orbit coupling doesn't change the gap in r²SCAN+U on this structure, and so is taken not to change HSE06's.", "The remaining notes are on the crystal's structure and ground state.", "Another structure of this formula, one from the Materials Project in space group P4_2nm, lies 102 meV per atom below the crystal."]}, "run_times": {"this_property": ["HSE06 single point with band energies (18 atoms, 48 k-points, bands at 4 k-points, spin-polarised): 49 s on 16 vCPUs (AMD EPYC)."]}}